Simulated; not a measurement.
{"formula": "Sr2CaUS6", "space_group": "P2_1/c", "property": "spin–orbit splittings at the band edges", "method": {"name": "r²SCAN with spin–orbit coupling", "program": "dft", "known_error": "In our tests on 11 semiconductors with no atom heavier than tellurium, r²SCAN's split-off energies were typically 5% under the measured ones (in Carrier and Wei, arXiv:cond-mat/0403409), while its gaps are usually too narrow, and its spin splittings have had only one test against measurement (Sakano et al., arXiv:1205.3005)."}, "notes": ["The bands, and so the gap, were made self-consistent with spin–orbit coupling, with no atom moved.", "The crystal has an inversion, which with time reversal keeps every level twofold, so no band's spins are split.", "Coordinates of k are in the reciprocal axes of the conventional cell.", "The remaining notes are on the crystal's structure and ground state.", "The gap in r²SCAN+rVV10 is typically 20 to 30% too narrow, by our tests.", "With spin–orbit coupling a gap in r²SCAN+rVV10 is usually too narrow, so it needn't be nearer the real one than the gap without."], "values": {"r²SCAN_gap_without_the_coupling_eV": 1.21, "r²SCAN_gap_with_the_coupling_eV": 1.05, "valence_top_at": "zone-boundary point k = (0.5, 0, 0)", "conduction_bottom_at": "zone-boundary point k = (0.5, 0, 0)", "valence_spin_splitting_meV": 0, "valence_spin_splitting_coefficient_α_eV_Å": 0, "conduction_spin_splitting_meV": 0, "conduction_spin_splitting_coefficient_α_eV_Å": 0}, "structure": {"cell": {"a": 6.852, "b": 7.432, "c": 12.067, "beta": 123.97}, "sites": [["Sr", "4e", 0.2181, 0.0846, 0.7475], ["Ca", "2a", 0, 0, 0], ["U", "2d", 0.5, 0, 0.5], ["S", "4e", 0.1416, 0.181, 0.4439], ["S", "4e", 0.2646, 0.7061, 0.4368], ["S", "4e", 0.3786, 0.0384, 0.2605]], "relaxed_in": "r²SCAN+rVV10", "starting_structure": "a calculated one from the Alexandria database"}, "ground_state": {"method": "r²SCAN+rVV10", "program": "dft", "energy_above_hull_meV_per_atom": 34, "magnetic_order": "none"}, "notes_on_the_results": {"notes": ["Without the coupling, neither edge is a threefold level that lies clear of the other bands, so no split-off energy is given."]}, "run_times": {"this_property": ["r²SCAN single point (20 atoms, 24 k-points): 32 s on 4 vCPUs (Intel Xeon).", "r²SCAN single point (20 atoms, 72 k-points): 6 s on 16 vCPUs (AMD EPYC).", "r²SCAN single point with band energies, 3 runs (20 atoms, 24 k-points): from 10 s (bands at 54 k-points) to 26 s (bands at 36 k-points) on 16 vCPUs, summing to 47 s.", "r²SCAN+SOC single point with band energies (20 atoms, 24 k-points, with a search for the band edges over many further k-points): 17 s on 16 vCPUs (AMD EPYC).", "Together these used 21 vCPU-minutes."]}}